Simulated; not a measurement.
{"formula": "Y3NiGa2", "space_group": "Pnma", "property": "orbital make-up of the electronic states", "method": {"name": "r²SCAN, with Löwdin's projections of the states", "program": "our DFT code", "known_error": "In our tests on 61 crystals, our DFT code and VASP agreed within 0.05 eV on a centre and 1 point on a share nine times in ten, but another choice of orbitals often changes a share by 10 to 60% of itself, and typically moves a centre by 0.1 eV, or by 0.3 for an early metal's d and 0.7 for a metal's p."}, "notes": ["Our DFT code projects the states on free atoms' orbitals, made orthogonal by Löwdin's method, and our own script averages over energy, so counts and shares are approximate.", "A shell's centre is the mean energy of the middle 80% of its filled states, over all its element's atoms, and its marks are the means around their 10% and 90% points. Its count includes its share of the bonds, so a formally empty shell has one too.", "Energies are from the Fermi level, and states are counted down to −12 eV, or −17 for Y 4d, Ga 4s and Ga 4p. A shell may have gaps between its marks, so its centre is a mean and needn't be a level. Weight in a distant band can pull a mark far out, and the centre too.", "Densities of states are of both spins, and are converged to about 5%, except beside narrow peaks and in dips. Those at the Fermi level are averaged over about 0.1 eV, so beside a steep edge they take in its tail.", "The rest of the states lies in shells that aren't named, such as most elements' outer s, or in no orbital, as between the atoms. Most metals' empty p shells aren't projected on, so their neighbours' counts and shares take in part of that weight.", "The d shell of Y is wide enough to take in part of the neighbours' states, so its weight in the filled states and at the Fermi level can be too high."], "caution": "The crystal's structure or ground state is in some doubt; see the notes after the results.", "structure": {"cell": {"a": 11.619, "b": 4.243, "c": 11.119}, "sites": [["Y", "4c", 0.0515, 0.25, 0.1313], ["Y", "4c", 0.2231, 0.25, 0.806], ["Y", "4c", 0.3822, 0.25, 0.0622], ["Ni", "4c", 0.1242, 0.25, 0.3797], ["Ga", "4c", 0.3051, 0.25, 0.5038], ["Ga", "4c", 0.4795, 0.25, 0.8135]], "relaxed_in": "r²SCAN", "starting_structure": "a calculated one from the Alexandria database"}, "values": {"filled_shells": {"Y 4d": {"electrons_per_atom": 2.0, "centre_eV": -1.72, "lower_mark_eV": -5.3, "upper_mark_eV": -0.2}, "Ni 3d": {"electrons_per_atom": 8.8, "centre_eV": -1.95, "lower_mark_eV": -2.6, "upper_mark_eV": -1.0}, "Ga 4s": {"electrons_per_atom": 1.2, "centre_eV": -6.31, "lower_mark_eV": -7.3, "upper_mark_eV": -3.6}, "Ga 4p": {"electrons_per_atom": 2.6, "centre_eV": -1.68, "lower_mark_eV": -3.5, "upper_mark_eV": -0.3}}, "states_at_the_fermi_level_per_eV_per_atom": 0.78, "mean_states_per_eV_per_atom_in_ranges_from_the_fermi_level": {"−1.5 to 0 eV": 0.85, "−0.3 to 0 eV": 0.87, "0 to 0.3 eV": 0.73, "0 to 1.5 eV": 0.73}, "shares_at_the_fermi_level_percent": {"Y 4d": 53, "Ga 4p": 29, "Ni 3d": 11, "Ga 4s": 1, "the rest": 6}, "states_at_the_fermi_level_per_eV_per_atom_of_its_element": {"Y 4d": 0.83, "Ni 3d": 0.53, "Ga 4s": 0.013, "Ga 4p": 0.69}}, "ground_state": {"method": "r²SCAN", "program": "our DFT code", "energy_above_hull_meV_per_atom": 23, "magnetic_order": "ferrimagnetic", "kind_of_order_is_decided_in_this_method": false}, "notes_on_the_results": {"notes": ["Within 1.5 eV of the Fermi level the density of states, per eV and atom and averaged over about 0.1 eV, is highest (1.06) at −0.60 eV. Within 1.5 eV of the Fermi level it is lowest (0.59) at +1.35 eV.", "The remaining notes are on the crystal's structure and ground state.", "The magnetic order is undecided, since a rougher run with opposed spins, which are slight within the atomic spheres, ended near or below parallel spins and wasn't followed up. DFT often gives a metal weak moments that the real one lacks, so this one's may not be real."]}, "run_times": {"this_property": ["Our DFT code, r²SCAN single point with density of states (24 atoms, 108 k-points, 576-point k-mesh for the density of states, spin-polarised): 11 min on 16 vCPUs (Intel Xeon)."]}}